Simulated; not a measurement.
{"formula": "Ba3SrAg4", "space_group": "Pm", "property": "plasma frequency and Fermi velocity", "method": {"name": "r²SCAN", "program": "The DFT code and BoltzTraP2 26.3.1", "known_error": "In our tests on 28 metals, its plasma frequencies missed the measured ones by 13% in the median and were mostly too high, most of all in the magnets Fe and FeSn, at 1.7 and 2.6 times the measured."}, "notes": ["BoltzTraP2 interpolated the bands from 544 irreducible k-points. The sums over the Fermi surface are at 300 K, without spin–orbit coupling. The plasma frequency is Drude's, unscreened. All electrons are taken to have one mean free path λ, which isn't calculated. Correlations that make electrons heavier are left out."], "structure": {"cell": {"a": 6.583, "b": 4.916, "c": 8.659, "beta": 90.61}, "sites": [["Ba", "1a", 0, 0, 0], ["Ba", "1a", 0.2375, 0, 0.4944], ["Ba", "1b", 0.5004, 0.5, 0.8598], ["Sr", "1b", 0.737, 0.5, 0.3594], ["Ag", "1a", 0.4932, 0, 0.1517], ["Ag", "1a", 0.7531, 0, 0.6358], ["Ag", "1b", 0.2599, 0.5, 0.2151], ["Ag", "1b", 0.9768, 0.5, 0.7044]], "relaxed_in": "r²SCAN", "starting_structure": "a calculated one from the Materials Project"}, "values": {"plasma_frequency_eV": 2.58, "rms_fermi_velocity_1e5_m_per_s": 3.68, "resistivity_times_mean_free_path_1e-16_ohm_m2": 28.9, "lowest_plasma_frequency_eV": 2.34, "highest_plasma_frequency_eV": 2.79, "resistivity_times_mean_free_path_along_best_axis_1e-16_ohm_m2": 26.2, "resistivity_times_mean_free_path_along_worst_axis_1e-16_ohm_m2": 33.6}, "ground_state": {"method": "r²SCAN", "program": "dft", "energy_above_hull_meV_per_atom": 4, "magnetic_order": "none"}, "notes_on_the_results": {"notes": ["The plasma frequency is 2.79 eV along b, 2.61 at 3° from [101] and 2.34 at 18° from [10−1], with a root mean square of 2.58. On their own k-mesh, these sums have 0.66 states per eV and atom at the Fermi level.", "The resistivity times λ is 26.2 × 10⁻¹⁶ Ω m² along b, 28.0 at 4° from [101] and 33.6 at 20° from [10−1], with a harmonic mean of 28.9."]}, "run_times": {"this_property": ["r²SCAN single point with band energies, 5 runs (8 atoms, 168 k-points): from 16 s (bands at 84 k-points) to 34 s (bands at 544 k-points) on 16 vCPUs (AMD EPYC), summing to 2.0 min.", "BoltzTraP2, band interpolation and Boltzmann transport, 3 runs (8 atoms, 4 bands): from 3 s (84 irreducible k-points) to 4 s (544 irreducible k-points) on 4 vCPUs (AMD EPYC), summing to 10 s.", "Together these used 33 vCPU-minutes."]}}